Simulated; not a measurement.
{"material": "amorphous SiO₂/largely crystalline HfO₂ with an oxide layer of 75% P and 25% Nb", "family": "dipole layers between amorphous silica and largely crystalline hafnia", "design": {"dopant": "Nb", "codopant": "P", "share": 75}, "added_cations_1e14_per_cm2": {"Nb": 1.81, "P": 5.44}, "method": "Learned potentials made this structure. NEP89 quenched the two films, and PET-MAD relaxed them, and then, with every mass set to 25 u, melted the middle of the stack at 5000 K, held it at 3200 K for 4.5 ps, cooled it to 1400 K in 9 ps and then to 100 K, and relaxed it. r²SCAN at 500 eV (PAW, Γ point, dipole correction) then relaxed it for up to 12 steps, towards 0.12 eV/Å. Atoms tagged 0 stayed where the potentials put them, and those tagged 2 moved as one body. The undoped stacks' and crystalline oxides' values were calculated beforehand in the DFT code, with the same PAW files. A threshold shift is the vacuum step of a blank, which is the same stack with a layer of HfO₂, less this stack's. Each film's order is measured by the strongest Bragg peak of its outermost 12 cations, which is 1 in a perfect crystal. With only that many atoms, even a glass has a sizeable peak by chance. They are mostly atoms that are held during the melt, so either film can be less ordered nearer the layer. A cell counts only if a chain of bonds to oxygen joins the silica to the hafnia. By our own rule, a bond is within 1.25 times the sum of two covalent radii, or 3.1 Å for Ag, Cd, Hg, Tl, Pb, Bi and Po. This test wasn't applied to the blank's cells, or to those of the check against measurements. In trials with P alone, no chain of bonds joined the silica to the hafnia in 3 of 16 cells. The shift of such a cell is that of two separate faces with the oxide between them, and not of a bonded gate stack.", "check_against_measurements": "This method missed its check: for six elements, differences between mean shifts were 0.32 V off, where 0.25 was allowed and predicting no change gives 0.44. That supports a large change's direction, and not its size. The other quantities are unchecked. No measured shift was compared for Nb. No measured shift was compared for P.", "limits": "There is no silicon channel, gate metal or fixed charge, and the layer was put at the interface by hand. The potentials have no explicit long-range electrostatics. PET-MAD's energies favour large dipoles more than r²SCAN's do, so it probably exaggerates differences between layers. The slab's free faces can set its gap. The melt's height is fixed by an assumed volume for each oxide, which the added thickness mostly repeats.", "zero_of_the_shifts": "The blank only adds HfO₂ to HfO₂, which should shift nothing, yet its vacuum step lies 0.26 ± 0.05 V from that of the stack with no layer, for an unknown cause. So the zero of these shifts is unsure by about that much, and those from the blank were mostly more negative than the measured ones.", "threshold_shift_of_all_cells_V": {"mean": -0.595, "standard_error": 0.086, "cells": 114, "mean_from_the_stack_with_no_layer": -0.318}, "r2SCAN": {"vacuum_step_hafnia_less_silica_eV": 0.235, "slab_gap_eV": 2.182, "highest_filled_state_shares": {"O": 0.95, "Si": 0.0, "Hf": 0.05, "P": 0.0, "Nb": 0.0}, "lowest_empty_state_shares": {"O": 0.32, "Si": 0.01, "Hf": 0.0, "P": 0.02, "Nb": 0.65}, "threshold_shift_V": -1.875, "largest_force_left_eV_per_angstrom": 0.06, "dopants": {"Nb": {"effective_coordination_number": 4.11, "oxygen_bond_angstrom": 1.885, "share_of_its_oxygens_on_Si": 0.1, "share_of_its_oxygens_on_Hf": 0.3}, "P": {"effective_coordination_number": 3.96, "oxygen_bond_angstrom": 1.539, "share_of_its_oxygens_on_Si": 0.08, "share_of_its_oxygens_on_Hf": 0.62}}, "strongest_Bragg_peak_of_the_outermost": {"Hf": 1.0, "Si": 0.58}, "fewest_bonds_to_cut_to_part_the_films": 4, "Si_O_Si_bridges": 46, "oxygens_on_one_Si": 4, "O_O_bonds": 0}, "HSE06_on_that_structure": {"vacuum_step_hafnia_less_silica_eV": 0.225, "slab_gap_eV": 3.223}, "structure_from_the_learned_potentials": {"cell_angstrom": [10.5, 10.5, 30.0], "elements": "O O Si O Si O Si O O O O Si O Si O O Si O O O O O O Si O O O O Si O O O Si Si Si O O Si O O Si O Si O O Si Si O O Si O Si Si O Si Si O O O O O O O O O O O Si O O Si Si O O Hf Hf O O O Hf Hf O O O O Hf Hf O Hf O Hf Hf O O O O O O O Hf Hf O O O O O O O O O Hf Hf O O O Hf Hf O O Hf O Hf O O O O Hf O Hf Hf O Hf Hf O O O O O Hf O Hf O O O P O O P O P P Nb O P O O O P O O O O Nb O O O O O O O O O", "tags": "0000110011101101010100000011000010000101101100111010111101000110010010101112212211121221222121112122111121111221121212222122211122211222121212211111111111111111111111111111", "positions_angstrom": [[2.664, 7.051, 7.34], [5.564, 3.476, 7.811], [6.219, 0.589, 6.841], [2.446, 10.055, 8.751], [4.096, 4.072, 11.664], [8.158, 10.312, 10.278], [6.163, 3.412, 6.311], [1.375, 8.033, 5.307], [7.115, 9.112, 13.476], [6.613, 6.56, 9.945], [4.531, 8.571, 14.022], [8.824, 4.387, 7.129], [4.728, 5.604, 11.774], [5.948, 1.758, 12.052], [7.292, 1.156, 7.953], [0.817, 5.386, 10.293], [5.41, 6.345, 5.817], [4.052, 7.084, 9.706], [6.736, 7.254, 5.508], [0.181, 10.392, 9.823], [0.376, 8.959, 7.559], [8.032, 5.595, 7.809], [9.531, 3.603, 8.369], [0.558, 3.048, 8.391], [3.46, 4.846, 8.39], [6.916, 9.828, 6.107], [10.033, 0.058, 15.262], [6.062, 1.396, 10.438], [0.179, 8.973, 5.96], [4.008, 6.889, 5.123], [3.392, 2.081, 8.411], [5.607, 4.732, 5.494], [0.992, 3.984, 11.088], [7.649, 8.38, 6.299], [3.836, 6.4, 8.267], [9.908, 4.815, 5.988], [5.872, 1.86, 5.844], [9.624, 10.375, 11.013], [5.21, 6.528, 7.416], [1.092, 7.967, 9.892], [8.886, 2.494, 11.671], [7.77, 8.082, 7.909], [5.243, 6.857, 10.799], [9.172, 6.925, 9.831], [9.162, 8.438, 5.661], [3.307, 0.58, 7.789], [7.847, 6.789, 8.894], [9.686, 1.126, 12.034], [10.051, 3.654, 11.866], [0.934, 4.253, 5.883], [2.444, 4.041, 11.882], [4.21, 3.451, 8.675], [7.445, 1.157, 9.598], [5.446, 0.324, 12.68], [1.038, 9.32, 8.976], [5.555, 9.204, 12.942], [0.987, 2.714, 5.261], [4.528, 3.555, 10.219], [1.383, 4.032, 7.412], [1.86, 5.415, 5.25], [4.829, 0.07, 7.537], [1.12, 2.89, 9.893], [8.428, 2.357, 10.114], [2.594, 0.757, 6.334], [7.766, 3.491, 6.329], [7.442, 2.4, 12.475], [0.278, 0.039, 5.454], [2.464, 6.873, 5.72], [5.443, 8.235, 11.628], [0.528, 1.597, 7.643], [0.13, 6.818, 10.498], [1.073, 1.298, 6.113], [5.289, 7.14, 21.178], [0.293, 5.092, 19.382], [8.231, 2.43, 20.857], [2.453, 8.737, 24.456], [0.983, 8.74, 23.062], [4.324, 1.223, 18.7], [8.954, 8.748, 22.855], [2.455, 1.735, 24.455], [2.742, 5.113, 19.37], [7.854, 8.844, 18.916], [3.663, 3.548, 17.125], [1.308, 10.488, 24.877], [10.244, 7.668, 19.008], [2.454, 5.233, 24.453], [10.371, 3.486, 23.34], [2.636, 3.204, 20.27], [7.708, 5.238, 24.44], [3.752, 6.986, 24.826], [5.117, 6.987, 23.35], [4.291, 1.775, 20.63], [3.751, 10.486, 24.831], [6.322, 1.804, 20.206], [1.57, 6.29, 15.311], [10.076, 9.196, 12.029], [8.954, 1.737, 22.858], [8.351, 0.55, 19.886], [0.986, 5.236, 23.057], [5.115, 10.487, 23.353], [1.246, 1.742, 20.822], [10.012, 6.609, 16.733], [2.854, 6.666, 20.441], [4.786, 5.129, 18.908], [3.7, 8.741, 22.87], [5.167, 10.22, 21.039], [8.513, 6.082, 19.448], [4.913, 3.651, 21.288], [0.079, 0.033, 21.071], [6.23, 8.738, 23.057], [5.118, 3.486, 23.35], [5.31, 4.727, 16.823], [10.202, 3.054, 21.193], [6.232, 1.735, 23.063], [7.379, 0.886, 15.111], [10.373, 6.988, 23.339], [5.896, 5.225, 20.677], [9.005, 6.99, 24.808], [6.562, 10.485, 24.875], [7.707, 8.739, 24.442], [8.958, 5.239, 22.855], [8.262, 7.214, 17.706], [1.307, 3.487, 24.877], [9.003, 10.49, 24.818], [3.704, 1.734, 22.869], [2.637, 8.776, 18.933], [3.804, 8.527, 20.706], [10.316, 6.787, 21.238], [7.709, 1.736, 24.446], [10.369, 10.49, 23.343], [3.752, 3.483, 24.826], [3.436, 1.585, 17.002], [9.714, 9.649, 19.495], [6.232, 5.238, 23.056], [6.562, 3.491, 24.871], [1.31, 6.985, 24.871], [2.72, 0.421, 20.786], [9.002, 3.489, 24.811], [3.415, 7.236, 15.006], [3.704, 5.233, 22.87], [6.445, 0.002, 19.277], [0.986, 1.738, 23.061], [6.564, 6.989, 24.87], [7.473, 4.189, 20.966], [3.698, 8.862, 17.838], [1.513, 1.198, 16.307], [6.824, 6.023, 17.223], [0.846, 5.85, 16.586], [3.806, 7.612, 16.929], [9.982, 6.362, 19.861], [0.074, 0.757, 16.515], [10.162, 3.338, 18.143], [3.481, 9.982, 16.859], [0.178, 8.151, 13.044], [0.406, 4.356, 16.586], [1.891, 5.975, 17.711], [8.568, 3.176, 18.884], [6.443, 1.572, 16.149], [4.869, 2.912, 12.537], [4.999, 8.909, 18.728], [6.743, 0.827, 17.455], [4.978, 1.354, 15.718], [8.34, 9.594, 14.806], [7.847, 8.664, 16.208], [1.586, 8.327, 13.502], [0.802, 2.114, 18.839], [6.574, 3.11, 16.314], [0.024, 6.863, 12.158], [9.617, 8.167, 14.159], [4.532, 5.683, 15.252], [9.682, 1.993, 16.752], [10.41, 10.286, 17.718]]}, "structure_after_r2SCAN": {"cell_angstrom": [10.5, 10.5, 30.0], "elements": "O O Si O Si O Si O O O O Si O Si O O Si O O O O O O Si O O O O Si O O O Si Si Si O O Si O O Si O Si O O Si Si O O Si O Si Si O Si Si O O O O O O O O O O O Si O O Si Si O O Hf Hf O O O Hf Hf O O O O Hf Hf O Hf O Hf Hf O O O O O O O Hf Hf O O O O O O O O O Hf Hf O O O Hf Hf O O Hf O Hf O O O O Hf O Hf Hf O Hf Hf O O O O O Hf O Hf O O O P O O P O P P Nb O P O O O P O O O O Nb O O O O O O O O O", "tags": "0000110011101101010100000011000010000101101100111010111101000110010010101112212211121221222121112122111121111221121212222122211122211222121212211111111111111111111111111111", "positions_angstrom": [[2.664, 7.051, 7.34], [5.564, 3.476, 7.811], [6.219, 0.589, 6.841], [2.446, 10.055, 8.751], [4.107, 4.113, 11.66], [8.123, 10.302, 10.247], [6.163, 3.412, 6.311], [1.375, 8.033, 5.307], [7.139, 9.204, 13.37], [6.61, 6.562, 9.93], [4.536, 8.657, 13.947], [8.824, 4.387, 7.129], [4.728, 5.646, 11.751], [5.956, 1.815, 12.025], [7.292, 1.156, 7.953], [0.808, 5.386, 10.298], [5.41, 6.345, 5.817], [4.05, 7.108, 9.689], [6.736, 7.254, 5.508], [0.159, 10.409, 9.793], [0.376, 8.959, 7.559], [8.032, 5.595, 7.809], [9.531, 3.603, 8.369], [0.558, 3.048, 8.391], [3.46, 4.846, 8.39], [6.916, 9.828, 6.107], [10.028, 0.244, 15.092], [6.074, 1.474, 10.403], [0.179, 8.973, 5.96], [4.008, 6.889, 5.123], [3.392, 2.081, 8.411], [5.607, 4.732, 5.494], [1.008, 3.987, 11.091], [7.649, 8.38, 6.299], [3.836, 6.4, 8.267], [9.908, 4.815, 5.988], [5.872, 1.86, 5.844], [9.589, 10.361, 10.976], [5.21, 6.528, 7.416], [1.088, 7.969, 9.884], [8.907, 2.485, 11.669], [7.77, 8.082, 7.909], [5.246, 6.895, 10.782], [9.175, 6.913, 9.833], [9.162, 8.438, 5.661], [3.307, 0.58, 7.789], [7.853, 6.79, 8.896], [9.65, 1.084, 12.032], [10.086, 3.621, 11.874], [0.934, 4.253, 5.883], [2.458, 4.06, 11.877], [4.21, 3.451, 8.675], [7.451, 1.171, 9.591], [5.43, 0.382, 12.606], [1.033, 9.325, 8.98], [5.573, 9.267, 12.881], [0.987, 2.714, 5.261], [4.523, 3.578, 10.216], [1.383, 4.032, 7.412], [1.86, 5.415, 5.25], [4.829, 0.07, 7.537], [1.135, 2.903, 9.885], [8.483, 2.329, 10.102], [2.594, 0.757, 6.334], [7.766, 3.491, 6.329], [7.452, 2.448, 12.436], [0.278, 0.039, 5.454], [2.464, 6.873, 5.72], [5.456, 8.285, 11.569], [0.528, 1.597, 7.643], [0.13, 6.823, 10.515], [1.073, 1.298, 6.113], [5.232, 7.336, 21.035], [0.278, 5.259, 19.242], [8.185, 2.594, 20.709], [2.392, 8.918, 24.311], [0.922, 8.921, 22.918], [4.265, 1.401, 18.546], [8.893, 8.929, 22.711], [2.394, 1.916, 24.311], [2.712, 5.27, 19.225], [7.844, 8.984, 18.82], [3.663, 3.695, 16.973], [1.247, 10.669, 24.732], [10.239, 7.826, 18.848], [2.393, 5.414, 24.309], [10.31, 3.667, 23.196], [2.6, 3.349, 20.108], [7.647, 5.42, 24.295], [3.691, 7.167, 24.681], [5.056, 7.168, 23.206], [4.262, 1.939, 20.477], [3.69, 10.667, 24.686], [6.297, 1.942, 20.061], [1.526, 6.385, 15.152], [10.015, 9.139, 11.924], [8.893, 1.918, 22.713], [8.355, 0.737, 19.689], [0.925, 5.417, 22.912], [5.054, 10.668, 23.208], [1.219, 1.902, 20.705], [9.978, 6.7, 16.595], [2.829, 6.829, 20.266], [4.77, 5.286, 18.768], [3.639, 8.922, 22.725], [5.143, 10.384, 20.892], [8.505, 6.243, 19.323], [4.864, 3.819, 21.131], [0.048, 0.192, 20.923], [6.169, 8.919, 22.912], [5.057, 3.667, 23.205], [5.311, 4.864, 16.729], [10.159, 3.217, 21.028], [6.171, 1.916, 22.919], [7.363, 1.022, 14.992], [10.312, 7.168, 23.194], [5.846, 5.402, 20.571], [8.944, 7.172, 24.664], [6.5, 10.666, 24.73], [7.646, 8.92, 24.297], [8.897, 5.42, 22.71], [8.255, 7.361, 17.585], [1.246, 3.668, 24.732], [8.942, 10.671, 24.674], [3.643, 1.915, 22.725], [2.6, 8.979, 18.799], [3.755, 8.728, 20.578], [10.304, 6.972, 21.089], [7.648, 1.917, 24.301], [10.308, 10.671, 23.198], [3.691, 3.664, 24.681], [3.409, 1.738, 16.841], [9.702, 9.822, 19.347], [6.171, 5.42, 22.911], [6.502, 3.672, 24.726], [1.249, 7.166, 24.727], [2.697, 0.569, 20.662], [8.941, 3.67, 24.666], [3.377, 7.352, 14.928], [3.643, 5.414, 22.725], [6.44, 0.136, 19.159], [0.925, 1.919, 22.916], [6.502, 7.17, 24.725], [7.421, 4.348, 20.811], [3.661, 9.038, 17.707], [1.482, 1.382, 16.164], [6.821, 6.182, 17.097], [0.816, 5.948, 16.44], [3.756, 7.766, 16.824], [9.974, 6.536, 19.718], [0.047, 0.932, 16.377], [10.139, 3.492, 18.052], [3.442, 10.133, 16.702], [0.165, 8.195, 13.012], [0.4, 4.453, 16.452], [1.875, 6.11, 17.546], [8.515, 3.369, 18.722], [6.422, 1.712, 16.032], [4.896, 2.974, 12.53], [4.97, 9.09, 18.57], [6.708, 0.962, 17.33], [4.969, 1.493, 15.571], [8.341, 9.763, 14.712], [7.856, 8.871, 16.132], [1.582, 8.438, 13.396], [0.737, 2.206, 18.717], [6.568, 3.245, 16.188], [0.039, 6.862, 12.174], [9.629, 8.266, 14.13], [4.505, 5.821, 15.162], [9.643, 2.146, 16.63], [10.391, 10.418, 17.54]]}, "notes_on_the_results": {"note": "This is one small cell. Its step scatters from cell to cell by 0.6 to 1.2 V, depending on the layer, so only the mean of many is a prediction. A state's shares are as the DFT code divides it among the atoms, and another division would give other shares. In 30 of the 114 cells in the mean, cutting 3 bonds or fewer would part the two films. The other 84 have a mean shift of −0.62 ± 0.10 V."}, "run_times": ["melt and quench of 2 cells with the learned potential PET-MAD, 64 runs (172 atoms): 2,128 to 6,033 s each on 4 vCPUs (AMD EPYC, Intel Xeon).", "r²SCAN relaxation, 127 runs (172 atoms): 105 to 955 s each on 16 vCPUs (AMD EPYC, Intel Xeon).", "HSE06 single point, 3 runs (172 atoms): 422 to 523 s each on 16 vCPUs (AMD EPYC, Intel Xeon)."]}